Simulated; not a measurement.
{"formula": "TbVO4", "space_group": "I4_1/amd", "property": "relaxed structure and ground state", "method": {"name": "vdW-DF2", "program": "VASP 6.6.1", "in_general": "The crystal is relaxed with density functional theory in VASP, a plane-wave PAW code, using vdW-DF2, a nonlocal van der Waals functional, with spin. DFT starts from a learned potential's guess (PET-MAD or PET-OMat) where that lies near the starting structure, and from the starting structure too where the guess goes far. A few collinear magnetic orders are tried wherever a moment survives, and the relaxation keeps the starting symmetry unless such an order lowers it. All this is at 0 K, for perfectly ordered crystals, without zero-point energy, spin–orbit coupling or a Hubbard U. VASP gives the energies, forces and stresses, and our own optimiser moves the atoms and the cell, with the stress corrected for the finite cutoff.", "caveats": ["Holding 4f in the core can leave false steps in formation energy against La and Lu, which keep it in the valence. We haven't measured them in vdW-DF2. A frozen 4f shell overstates the lanthanides' contraction. In our r²SCAN tests against measured cells, insulators' volumes were typically 2% too large with Pr or Nd and 1 to 2% too small with Dy to Tm, against 0.5% too large with Y, La or Lu.", "Tb's filled 4f level can really lie above the anions' bands, and narrow the gap greatly. Tb₂O₃'s measured optical gap is 3.8 eV (quoted by Gillen et al., arXiv:1208.0503), while in our test HSE06 gave 5.1 with that shell frozen.", "Our PAW files hold the 4f electrons of Tb in the core, as those of a trivalent ion, so its 4f moments and levels are left out unless a method treats that shell by name."]}, "notes": ["Tb is calculated as trivalent, with its 4f electrons held in the core, so their moment and levels are left out."], "structure": {"origin_choice": 2, "cell": {"a": 7.302, "c": 6.46}, "sites": [["Tb", "4a", 0, 0.75, 0.125], ["V", "4b", 0, 0.25, 0.375], ["O", "16h", 0, 0.0664, 0.2027]], "relaxed_in": "vdW-DF2", "starting_structure": "a measured one from the Crystallography Open Database", "before_relaxation": {"space_group": "I4_1/amd", "origin_choice": 2, "cell": {"a": 7.177, "c": 6.329}, "sites": [["Tb", "4a", 0, 0.75, 0.125], ["V", "4b", 0, 0.25, 0.375], ["O", "16h", 0, 0.065, 0.201]]}}, "values": {"volume_Å3_per_atom": 14.35, "density_g_per_cm3": 5.28, "formation_energy_eV_per_atom": -3.388, "band_gap_eV": 2.73, "least_direct_gap_eV": 2.73, "magnetic_order_without_4f_moments": "none"}, "measured": ["Measured at an unlisted temperature: a = 7.177 Å and c = 6.329 Å (Fuess and Kallel, Journal of Solid State Chemistry 5, 11, 1972; COD 1526059). The relaxed volume is 5.7% larger. In the measured cell, the relaxed fractional coordinates put every atom within 0.02 Å of its measured place."], "notes_on_the_results": {"notes": ["Relaxed TbVO₄: space group I4_1/amd, 12 atoms in the primitive cell, 14.35 Å³ per atom, 5.28 g/cm³", "Neighbours: Tb has 8 O (4 at 2.36 and 4 at 2.51 Å) [distorted TbO₈ triangular dodecahedron]. V has 4 O at 1.74 Å [VO₄ tetrahedron, angles 101 to 114°]. O has 1 V at 1.74 Å and 2 Tb at 2.36 and 2.51 Å. The shortest Tb–V distance is 3.23 Å, Tb–Tb 3.99 Å and V–V 3.99 Å.", "Formation energy: −3.388 eV per atom, from hcp Tb (space group P6_3/mmc), bcc V (space group Im-3m) and O₂ molecules.", "Holding 4f in the core can leave false steps in formation energy against La and Lu, which keep it in the valence. We haven't measured them in vdW-DF2. A frozen 4f shell overstates the lanthanides' contraction. In our r²SCAN tests against measured cells, insulators' volumes were typically 2% too large with Pr or Nd and 1 to 2% too small with Dy to Tm, against 0.5% too large with Y, La or Lu. Tb's filled 4f level can really lie above the anions' bands, and narrow the gap greatly. Tb₂O₃'s measured optical gap is 3.8 eV (quoted by Gillen et al., arXiv:1208.0503), while in our test HSE06 gave 5.1 with that shell frozen.", "Magnetism: no moments survive from a start with parallel spins. Tb's 4f moment is left out, since its 4f electrons are held in the core.", "Band gap (vdW-DF2): 2.73 eV, direct, at Γ."]}, "run_times": {"this_calculation": ["VASP, vdW-DF2 single point, 2 runs (12 atoms): 38 s (3×3×3 k-mesh, spin-polarised, light settings) and 87 s (5×5×5 k-mesh) on 16 vCPUs (AMD EPYC).", "The learned potential PET-OMat, finite-difference Hessian to precondition DFT's relaxation (12 atoms): 13 s on 4 vCPUs (AMD EPYC).", "VASP, vdW-DF2 relaxation (12 atoms, 3×3×3 k-mesh, 4 steps): 85 s on 16 vCPUs (AMD EPYC).", "VASP, vdW-DF2 single point with band energies (12 atoms, 4×4×4 k-mesh, bands at 79 k-points): 2.9 min on 16 vCPUs (AMD EPYC).", "Together these used 1.7 vCPU-hours."]}}